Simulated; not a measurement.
{"formula": "HfZrMnCu", "space_group": "F-43m", "property": "relaxed structure and formation energy", "method": {"name": "r²SCAN", "program": "dft", "known_error": "On alloys and other crystals with few anions or none in our tests, it missed measured formation enthalpies by 0.05 eV per atom and volumes by 1.5% on average. Its competing phases and elements may have used any of our builds. Put on one zero, their energies agreed within 0.13 meV per atom in nine of ten, but about one magnetic run in fifty ended in another state."}, "notes": ["A learned potential took the relaxation's first steps, and DFT finished it. No distortion of lower symmetry was looked for, except any that an order of spins or orbitals brings, so the crystal may be unstable against one.", "The values with spin–orbit coupling rest on a further run, with no atom moved. All the others leave it out.", "The hull is built from a list of measured and predicted phases of these elements, in the same method. Most of those were relaxed by a learned potential and then loosely by DFT, which in a few left the potential's cell as it was.", "In our tests the cohesive energies of 22 transition metals missed by 0.4 eV per atom on average, and a compound carries its elements' errors in proportion.", "The states at the Fermi level are averaged over about 0.1 eV.", "Our list of phases has no other structure of this formula, so none was compared."], "structure": {"cell": {"a": 6.392}, "sites": [["Hf", "4a", 0, 0, 0], ["Zr", "4b", 0.5, 0.5, 0.5], ["Mn", "4c", 0.25, 0.25, 0.25], ["Cu", "4d", 0.75, 0.75, 0.75]], "relaxed_in": "r²SCAN", "before_relaxation": {"source": "a calculated one from the Alexandria database", "space_group": "F-43m", "cell": {"a": 6.429}, "sites": [["Hf", "4a", 0, 0, 0], ["Zr", "4b", 0.5, 0.5, 0.5], ["Mn", "4c", 0.25, 0.25, 0.25], ["Cu", "4d", 0.75, 0.75, 0.75]]}}, "values": {"formation_energy_eV_per_atom": -0.016, "energy_above_hull_meV_per_atom": 151, "cohesive_energy_eV_per_atom": 4.81, "band_gap_eV": 0.0, "states_at_fermi_level_per_eV_per_atom": 0.67, "unenhanced_sommerfeld_coefficient_mJ_per_K2_per_mol_of_atoms": 1.58, "density_g_per_cm3": 9.87, "volume_Å3_per_atom": 16.32, "magnetic_order": "none", "formation_energy_with_spin_orbit_eV_per_atom": -0.021, "band_gap_with_spin_orbit_eV": 0.0, "states_at_fermi_level_with_spin_orbit_per_eV_per_atom": 0.68, "dimensions_of_bonding": 3, "is_polar": false, "nearest_neighbours_Å": {"Hf–Cu": 2.77, "Zr–Mn": 2.77}, "neighbours": {"Hf": "4 Cu at 2.77 Å, 4 Mn at 2.77 Å and 6 Zr at 3.20 Å", "Zr": "4 Mn at 2.77 Å, 4 Cu at 2.77 Å and 6 Hf at 3.20 Å", "Mn": "4 Zr at 2.77 Å, 4 Hf at 2.77 Å and 6 Cu at 3.20 Å", "Cu": "4 Hf at 2.77 Å, 4 Zr at 2.77 Å and 6 Mn at 3.20 Å"}, "lowest_mixture_of_other_formulas": [{"formula": "HfMn2", "space_group": "P6_3/mmc", "share_of_atoms": 0.375, "formation_energy_eV_per_atom": -0.192, "structure_is_from": "the Materials Project"}, {"formula": "HfZrCu", "space_group": "I4mm", "share_of_atoms": 0.375, "formation_energy_eV_per_atom": -0.143, "structure_is_from": "OQMD"}, {"formula": "Zr7Cu10", "space_group": "Cmce", "share_of_atoms": 0.164, "formation_energy_eV_per_atom": -0.183, "structure_is_from": "the Materials Project"}, {"formula": "Zr2Cu", "space_group": "I4/mmm", "share_of_atoms": 0.086, "formation_energy_eV_per_atom": -0.128, "structure_is_from": "the Materials Project"}], "energy_above_that_mixture_meV_per_atom": 151}, "notes_on_the_results": {"notes": ["The formation energy is relative to hcp Hf, ω-Zr (lower in r²SCAN than its usual form), antiferromagnetic δ-Mn (lower in r²SCAN than its usual form) and fcc Cu.", "This is the lowest state found from five collinear starts. With the two compared states relaxed and with the full k-points, this state lies 34 meV per Mn below parallel spins."]}, "run_times": {"relaxation_and_ground_state": ["The learned potential PET-OMat, first guess at the structure, which DFT may not use (4 atoms): 9 s on 4 vCPUs (AMD EPYC).", "r²SCAN single point, 10 runs: from 6 s (4 atoms, 9×9×9 k-mesh, light settings) to 46 s (8 atoms, 432 k-points, spin-polarised, light settings) on 4 vCPUs (Intel Xeon), summing to 3.7 min.", "r²SCAN single point (16 atoms, 216 k-points, spin-polarised, light settings): 14 s on 16 vCPUs (AMD EPYC).", "r²SCAN relaxation, 3 runs (4 atoms): from 9 s (8×8×8 k-mesh, 4 steps) to 22 s (15×15×15 k-mesh, 4 steps) on 4 vCPUs (Intel Xeon), summing to 50 s.", "r²SCAN relaxation (4 atoms, 14×14×14 k-mesh, spin-polarised, 4 steps): 17 s on 16 vCPUs (Intel Xeon).", "r²SCAN single point, 2 runs (4 atoms, spin-polarised, light settings): 21 s (864 k-points) and 23 s (9×9×9 k-mesh) on 4 vCPUs (Intel Xeon).", "r²SCAN single point with band energies (4 atoms, 9×9×9 k-mesh, bands at 132 k-points): 11 s on 4 vCPUs (Intel Xeon).", "r²SCAN single point with density of states (4 atoms, 13×13×13 k-mesh): 13 s on 4 vCPUs (Intel Xeon).", "r²SCAN+SOC single point with density of states (4 atoms, 13×13×13 k-mesh): 13 s on 16 vCPUs (Intel Xeon).", "Together these used 35 vCPU-minutes."]}}